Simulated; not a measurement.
{"formula": "LuNiC2", "space_group": "Amm2", "property": "the elastic constants, and the bulk, shear and Young's moduli, in a hybrid", "method": {"name": "small strains in a hybrid, starting from the crystal as relaxed in r²SCAN0", "program": "dft", "run_in": "r²SCAN0", "as_run": ["The DFT code strained the relaxed crystal in r²SCAN0. Its stresses are corrected for a coarse k-mesh by runs of r²SCAN. r²SCAN has next to no gap there, so a second coarse mesh checks that correction. With unscreened exchange a metal's shear constants may be further off."], "by_quantity": ["bulk modulus: r²SCAN0, Hill's mean"], "in_general": "The crystal is strained slightly along each independent direction, in the hybrid that relaxed it and its own magnetic order. Each cell's atoms are relaxed on a coarse k-mesh, and r²SCAN's change of stress on a fine one corrects for that, except in a magnetic or correlated insulator, or where a strain nearly closes r²SCAN's gap. The moduli are Hill's means at 0 K. The DFT code relaxes the crystal and each strained cell's atoms, and gives the stresses. Our own scripts combine them and fit the constants.", "caveats": ["Those differ slightly, which adds to the error of any difference between the runs, and can by itself fail a check."]}, "notes": ["The DFT code strained the relaxed crystal in r²SCAN0. Its stresses are corrected for a coarse k-mesh by runs of r²SCAN. r²SCAN has next to no gap there, so a second coarse mesh checks that correction. With unscreened exchange a metal's shear constants may be further off."], "values": {"bulk_modulus_in_GPa": 184, "shear_modulus_in_GPa": 119, "Young's_modulus_in_GPa": 295}, "structure": {"cell": {"a": 3.463, "b": 4.423, "c": 5.935}, "sites": [["Lu", "2a", 0, 0, 0], ["Ni", "2b", 0.5, 0, 0.3952], ["C", "4e", 0.5, 0.154, 0.6999]], "relaxed_in": "r²SCAN0", "starting_structure": "a calculated one from the Materials Project"}, "notes_on_the_results": {"notes": ["Elastic constants in GPa (atoms relaxed under strains of about 2%, x along a and y in the plane of a and b): C₁₁ = 256, C₁₂ = 71.9, C₁₃ = 65.5, C₂₂ = 443, C₂₃ = 189, C₃₃ = 402, C₄₄ = 168, C₅₅ = 95.4, C₆₆ = 96.7.", "A polycrystal, by Hill's mean: bulk modulus 184 GPa, shear modulus 119 GPa, Young's modulus 295 GPa, Poisson's ratio 0.23.", "With 756 k-points on the coarse mesh in place of 729, the bulk and shear moduli are 184 and 120 GPa, and single strains' stiffnesses move by up to 2%.", "Held at r²SCAN0's lattice and not its own, and with its atoms relaxed, r²SCAN gives a bulk modulus of 182 GPa and a shear modulus of 111 GPa."], "on_the_method": {"caveats": ["With 756 k-points on the coarse mesh in place of 729, the bulk and shear moduli are 184 and 120 GPa, and single strains' stiffnesses move by up to 2%."]}}, "run_times": {"this_calculation": ["r²SCAN relaxation in a fixed cell for the elastic constants, 7 runs (4 atoms, 8,400 k-points): from 86 s to 5.0 min (both of those: 5 steps) on 16 vCPUs, summing to 24 min.", "r²SCAN0 relaxation in a fixed cell for the elastic constants, 6 runs (4 atoms, 9×9×9 k-mesh): from 5.8 min (5 steps) to 9.1 min (6 steps) on 16 vCPUs, summing to 42 min.", "r²SCAN single point for the elastic constants, 12 runs (4 atoms): from 15 s (9×9×9 k-mesh) to 19 s (756 k-points) on 4 vCPUs (Intel Xeon), summing to 3.6 min.", "r²SCAN single point for the elastic constants, 6 runs (4 atoms, 8,400 k-points): 28 to 55 s each on 16 vCPUs, summing to 3.7 min.", "r²SCAN0 single point for the elastic constants, 6 runs (4 atoms, 756 k-points): 85 s to 2.5 min each on 16 vCPUs, summing to 12 min.", "Together these used 22 vCPU-hours."]}}